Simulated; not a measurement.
{"formula": "NaTlCaO3", "space_group": "P2_1/m", "property": "relaxed structure and formation energy", "method": {"name": "r²SCAN", "program": "our DFT code", "known_error": "On oxides and halides in our tests, it missed measured formation enthalpies by 0.07 eV per atom and volumes by 1% on average. Its competing phases and elements may have used any of our builds. Put on one zero, their energies agreed within 0.13 meV per atom in nine of ten, but about one magnetic run in fifty ended in another state."}, "notes": ["A learned potential took the relaxation's first steps, and DFT finished it. No distortion of lower symmetry was looked for, except any that an order of spins or orbitals brings, so the crystal may be unstable against one.", "The values with spin–orbit coupling rest on a further run, with no atom moved. All the others leave it out. In our tests on six compounds, our DFT code and VASP differed by 0.01 eV per atom on average in the coupling's effect on the formation energy.", "The hull is built from a list of measured and predicted phases of these elements, in the same method. Most of those were relaxed by a learned potential and then loosely by DFT, which in a few left the potential's cell as it was.", "Without spin–orbit coupling, which lowers free atoms of Tl, Pb, Bi and Po, the cohesive energy is too high.", "A label such as O1 counts that element's sites, in the structure's order.", "The formation energy is relative to bcc Na, hcp Tl, fcc Ca and O₂ molecules.", "Our list of phases has no other structure of this formula, so none was compared.", "The gap in r²SCAN is typically 20 to 30% too narrow, by our tests."], "structure": {"cell": {"a": 5.795, "b": 3.421, "c": 8.281, "beta": 90.42}, "sites": [["Na", "2e", 0.2466, 0.25, 0.0029], ["Tl", "2e", 0.5833, 0.25, 0.6807], ["Ca", "2e", 0.9186, 0.25, 0.3256], ["O", "2e", 0.261, 0.25, 0.5024], ["O", "2e", 0.579, 0.25, 0.1826], ["O", "2e", 0.9132, 0.25, 0.8133]], "relaxed_in": "r²SCAN", "before_relaxation": {"source": "a calculated one from the Alexandria database", "space_group": "P2_1/m", "cell": {"a": 5.864, "b": 3.463, "c": 8.426, "beta": 90.36}, "sites": [["Na", "2e", 0.2467, 0.25, 0.0045], ["Tl", "2e", 0.584, 0.25, 0.6797], ["Ca", "2e", 0.9183, 0.25, 0.3257], ["O", "2e", 0.2595, 0.25, 0.5021], ["O", "2e", 0.5797, 0.25, 0.1837], ["O", "2e", 0.9147, 0.25, 0.812]]}}, "values": {"formation_energy_eV_per_atom": -1.856, "energy_above_hull_meV_per_atom": 25, "cohesive_energy_eV_per_atom": 4.15, "band_gap_eV": 1.43, "gap_is_direct": false, "least_direct_gap_eV": 1.55, "density_g_per_cm3": 6.38, "volume_Å3_per_atom": 13.68, "magnetic_order": "none", "formation_energy_with_spin_orbit_eV_per_atom": -1.841, "band_gap_with_spin_orbit_eV": 1.43, "least_direct_gap_with_spin_orbit_eV": 1.55, "dimensions_of_bonding": 3, "is_polar": false, "nearest_neighbours_Å": {"Tl–O": 2.2, "Ca–O": 2.28, "Na–O": 2.43}, "neighbours": {"Na": "6 O at 2.43 to 2.52 Å [NaO₆ octahedron, angles 86 to 96°]", "Tl": "6 O at 2.20 to 2.46 Å [TlO₆ octahedron, uneven bonds, angles 85 to 98°]", "Ca": "6 O (2 at 2.28, 1 at 2.29 and 3 at 2.46 Å) [CaO₆ octahedron, angles 86 to 97°]", "O1": "3 Tl (1 at 2.37 and 2 at 2.46 Å) and 3 Ca at 2.46 Å", "O2": "2 Tl at 2.26 Å, 1 Ca at 2.29 Å and 3 Na (1 at 2.43 and 2 at 2.52 Å)", "O3": "1 Tl at 2.20 Å, 2 Ca at 2.28 Å and 3 Na (2 at 2.47 and 1 at 2.48 Å)"}, "shortest_distances_of_other_pairs_Å": {"Na–Tl": 3.27, "Na–Ca": 3.29, "Na–Na": 3.33, "Tl–Ca": 3.36, "Tl–Tl": 3.42, "Ca–Ca": 3.42}, "lowest_mixture_of_other_formulas": [{"formula": "NaTlO2", "space_group": "R-3m", "share_of_atoms": 0.667, "formation_energy_eV_per_atom": -1.212, "structure_is_from": "the Materials Project"}, {"formula": "CaO", "space_group": "Fm-3m", "share_of_atoms": 0.333, "formation_energy_eV_per_atom": -3.219, "structure_is_from": "the Materials Project"}], "energy_above_that_mixture_meV_per_atom": 25}, "notes_on_the_results": {"notes": ["Through its 6 O, Na shares edges with 6 Na, 3 Tl and 3 Ca, and corners with 3 Tl and 3 Ca. Through its 6 O, Tl shares edges with 3 Na, 4 Tl and 5 Ca, and corners with 3 Na and 3 Ca. Through its 6 O, Ca shares edges with 3 Na, 5 Tl and 4 Ca, and corners with 3 Na and 3 Tl.", "No moments survive from a start with parallel spins.", "The band gap is indirect, from the zone-boundary point k = (0, 0, 0.5) to Γ. The least direct gap lies at Γ. Here k is in the reciprocal axes of the conventional cell."]}, "run_times": {"relaxation_and_ground_state": ["The learned potential PET-MAD, first guess at the structure, which DFT may not use (12 atoms): 14 s on 4 vCPUs (AMD EPYC).", "Our DFT code, r²SCAN single point, 3 runs (12 atoms): from 6 s (36 k-points) to 20 s (240 k-points) on 4 vCPUs (Intel Xeon), summing to 43 s.", "Our DFT code, r²SCAN relaxation (12 atoms, 60 k-points, 4 steps): 21 s on 4 vCPUs (Intel Xeon).", "Our DFT code, r²SCAN single point with band energies, 2 runs (12 atoms, 60 k-points): 17 s (bands at 10 k-points) and 18 s (bands at 93 k-points) on 4 vCPUs (Intel Xeon).", "Our DFT code, r²SCAN+SOC single point with band energies (12 atoms, 36 k-points, bands at 12 k-points): 8 s on 16 vCPUs (Intel Xeon).", "Together these used 9.7 vCPU-minutes."]}}